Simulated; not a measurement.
{"formula": "MnS6Br2", "space_group": "C2/m", "property": "magnetic ground state among collinear orders", "method": {"name": "r²SCAN+rVV10", "program": "dft", "known_error": "On insulators without a U in our tests, it told rightly whether a magnet has a net moment or is an antiferromagnet in 124 of 135, missed measured ordered moments by 0.4 μB on average, and gave an order to 9 of 22 that really have none. Its competing phases and elements may have used any of our builds. Put on one zero, their energies agreed within 0.13 meV per atom in nine of ten, but about one magnetic run in fifty ended in another state."}, "notes": ["The moments are spins alone, and a site's is that within a sphere whose radius is about 0.4 of its atom's shortest bond.", "Without a U, the gap in r²SCAN+rVV10 of a compound with moments on an open d shell can be several times too narrow."], "caution": "Some of these results are doubtful; see the notes after them.", "values": {"magnetic_order": "antiferromagnetic", "kind_of_order_is_decided_in_this_method": true, "net_moment_μB_per_formula_unit": 0.0, "site_moments_μB": {"Mn": [4.41, -4.41]}, "list_of_orders": [{"order": "the ground state's order (spins opposed in all of the Mn–Mn pairs at 3.92 Å and none at 7.70 Å)", "energy_meV_per_magnetic_atom": -3.5}, {"order": "spins opposed in all of the Mn–Mn pairs at 3.92 Å and all at 7.70 Å", "energy_meV_per_magnetic_atom": -3.2}, {"order": "spins opposed in all of the Mn–Mn pairs at 3.92 Å and half at 7.70 Å", "energy_meV_per_magnetic_atom": -3.0}, {"order": "spins opposed in none of the Mn–Mn pairs at 3.92 Å and all at 7.70 Å", "energy_meV_per_magnetic_atom": -0.6}, {"order": "parallel spins", "energy_meV_per_magnetic_atom": 0}]}, "structure": {"cell": {"a": 8.624, "b": 12.737, "c": 3.919, "beta": 93.05}, "sites": [["Mn", "2a", 0, 0, 0], ["S", "4i", 0.2981, 0, 0.133], ["S", "8j", 0.1121, 0.3692, 0.1071], ["Br", "4h", 0, 0.1413, 0.5]], "relaxed_in": "r²SCAN+rVV10", "starting_structure": "a calculated one from the Alexandria database"}, "ground_state": {"method": "r²SCAN+rVV10", "program": "dft", "energy_above_hull_meV_per_atom": 46}, "notes_on_the_results": {"notes": ["By their coarse meshes of k-points, the list's energies can be several meV off.", "Spins are opposed in all of the Mn–Mn pairs at 3.92 Å. The spins form alternating (001) layers, 3.9 Å apart.", "This is the lowest state found from six collinear starts. The list's distances and energies, per Mn, are from rougher runs with fewer k-points, on the structure relaxed from parallel spins. With the two compared states relaxed and with the full k-points, this state lies 3.5 meV per Mn below parallel spins. The list leaves out further states, from −0.5 up."]}}